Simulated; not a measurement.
{"material": "amorphous Si₂N₂O", "defect": "S in place of N", "method": "These results are calculated by density functional theory, in the hybrid HSE06 unless a key names another functional. The film is modelled by 6 periodic cells, with no surface, which were chosen from 32 for a low energy, a wide gap and few dangling bonds. First the learned potential PET-MAD-S 1.6 quenched 1 from the melt at about 60 K/ps, with springs to keep hot anions from pairing; learned NEP potentials quenched 5 from the melt at about 4 K/ps and a chosen density, with springs against gas molecules, and the learned PET-MAD-S 1.6 annealed those. r²SCAN then aged each by keeping whichever of over 100 local disturbances lowered it, and r²SCAN+rVV10 relaxed it to zero stress. Plain r²SCAN then relaxed its atoms once more. Each site is a random N atom of a cell. The film only relaxes about the defect, and isn't melted or annealed with it, so an impurity that was there during growth may be bonded otherwise. Our plane-wave PAW DFT code relaxed each charge at fixed volume and spin, first in r²SCAN (500 eV) from distorted starts and from the neighbouring charges' structures, and then in HSE06 (450 eV) from the best of those, at the k-point (¼, ¼, ¼), with Γ too for the band edges. Spin–orbit coupling and zero-point motion are left out. Charged cells have Kumagai and Oba's correction, and vertical levels that of Gake et al., both in our own code, with the film's dielectric constants from perturbation theory in r²SCAN, at Γ in one to three of its cells.", "known_error": "In our tests, mostly on vacancies, H and main-group guests in oxides and nitrides, a site's thermodynamic level in HSE06 moved by 0.05 eV in VASP at the same structures (root mean square), by 0.2 in a cell four times as large, and by 0.2 with 60% more starts, which moved a mean of six sites by 0.1. Most hardly moved, and a few by 1 eV or more. Those starts moved HSE06's vertical levels by 0.4 eV, and formation energies in both HSE06 and r²SCAN by 0.2, apart from two sites in Si₃N₄. Where we compared them, HSE06's gaps of such cells lay from about 1.5 eV under measured ones (SiO₂ and AlN) to about 1 over (Nb₂O₅), so whether a level near an edge is in a real film's gap isn't settled.", "check_against_measurements": "We found no measured level of an identified defect in an amorphous nitride. In HSE06, eleven vertical levels in amorphous oxides were 0.9 eV from measured absorption, photoemission and detrapping energies (root mean square), which misses our bar of 0.6, though an absorption also has the attraction that these leave out. The error in a change was 1.2 eV, against 2.1 for predicting none. HSE06's thermodynamic levels in two silicate glasses failed against redox potentials in melts: under 80% of pairs were in order, and changes were worse than predicting none. A melt compensates each charge and these cells don't, and the errors follow the defect's charge, by about 1 eV for each unit.", "warnings": ["Some of these results are doubtful; see the notes after them."], "definitions": "A level is the Fermi level at which two relaxed charges are equal in energy, whatever barrier lies between them. A vertical level keeps the atoms of its first charge, and has no attraction between electron and hole. Each method's edges are its own highest filled and lowest empty levels of the same cell with nothing added. They can be tail states, and they and the film's own traps can lie on the miscoordinated atoms that a fast quench leaves. U is the level at which a charge gains an electron less that at which it loses one. It is given only at sites where every carrier is on or beside the defect, so its mean needn't be the difference of the mean levels. A carrier counts as spread if under about half of it lies in a sphere of 15 atoms' volume. So small a cell can't hold a shallow, hydrogen-like state. A state with no unpaired electron is spin-restricted. Each method has its own state of each charge, which is the lowest that it found, except that one with a spread carrier has to be 0.7 eV lower to count, and one with a carrier trapped elsewhere 0.5 eV. Charges that weren't tried can be lower, as the film itself can trap further carriers. A bond is any contact within 0.45 Å of the covalent radii's sum that no third atom bridges at over 80°. Formation energies have the Fermi level at the method's own valence edge, and exchange atoms with orthorhombic S₈ and N₂ molecules. They leave out what the glass itself gained, where undoing the defect shows a gain. An atom's spin or share is that in its Voronoi cell.", "charges_tried": ["+2", "+1", "0", "−1"], "site": "6 of 6", "place_angstrom": [6.39, 2.63, 0.89], "bonds_of_the_N_that_was_there_in_r2scan": "Si at 1.70, Si at 1.71, Si at 1.72 Å", "the_host_cells_atoms_by_number_of_bonds_in_r2scan": {"N": {"3": 44}, "O": {"2": 20, "3": 2}, "Si": {"4": 42, "5": 2}}, "structure_before_relaxing_made_from_the_r2scan_host": {"lattice_angstrom": [[10.602, 0.083, -0.054], [0.084, 11.062, -0.032], [-0.054, -0.032, 10.816]], "positions_angstrom": {"N1": [1.18, 4.73, 6.43], "N2": [1.58, 5.72, 3.87], "N3": [7.95, 3.45, 2.6], "N4": [0.71, 10.54, 4.69], "N5": [7.68, 6.04, 6.36], "N6": [5.09, 1.87, 3.32], "N7": [0.5, 0.35, 10.41], "N8": [1.75, 10.67, 7.6], "N9": [3.73, 3.99, 5.15], "N10": [10.57, 3.55, 3.62], "N11": [10.17, 7.51, 6.52], "N12": [0.47, 1.92, 6.33], "N13": [1.13, 6.64, 10.46], "N14": [5.77, 1.3, 9.47], "N15": [9.42, 2.08, 1.14], "N16": [5.32, 9.5, 9.59], "N17": [10.58, 5.58, 1.64], "N18": [3.13, 9.51, 5.32], "N19": [6.38, 7.42, 2.72], "N20": [7.07, 0.59, 7.64], "N21": [2.62, 10.17, 10.61], "N22": [6.09, 7.38, 8.45], "N23": [8.04, 8.15, 4.47], "N24": [5.72, 9.97, 3.44], "N25": [0.22, 8.9, 9.09], "N26": [7.38, 8.5, 0.16], "N27": [8.34, 10.9, 10.56], "N28": [8.08, 9.09, 7.98], "N29": [3.73, 8.57, 7.42], "N30": [8.54, 4.3, 10.58], "N31": [3.04, 10.73, 2.77], "N32": [9.77, 10.49, 6.89], "N33": [2.86, 6.34, 1.61], "N34": [1.71, 4.02, 0.22], "N35": [4.87, 0.29, 1.04], "N36": [4.46, 8.61, 1.33], "N37": [9.27, 6.07, 4.09], "N38": [8.59, 10.11, 2.65], "N39": [3.58, 7.42, 9.87], "N40": [3.68, 2.65, 10.72], "N41": [8.71, 1.93, 9.42], "N42": [9.44, 1.37, 3.97], "N43": [8.12, 6.32, 1.61], "O44": [0.46, 10.69, 2.09], "O45": [4.87, 2.58, 7.28], "O46": [5.35, 7.4, 5.78], "O47": [2.03, 2.79, 8.4], "O48": [5.41, 4.29, 3.02], "O49": [7.57, 10.56, 5.29], "O50": [3.0, 5.02, 9.05], "O51": [4.33, 0.14, 7.2], "O52": [5.16, 5.25, 7.16], "O53": [7.67, 3.92, 7.96], "O54": [6.46, 3.69, 5.6], "O55": [5.51, 6.3, 0.45], "O56": [1.63, 7.01, 8.02], "O57": [2.65, 6.65, 5.86], "O58": [9.03, 3.58, 5.77], "O59": [1.61, 8.43, 3.27], "O60": [1.81, 1.58, 1.53], "O61": [2.93, 3.52, 2.62], "O62": [3.9, 7.56, 3.81], "O63": [10.26, 3.92, 8.35], "O64": [10.0, 8.79, 0.72], "O65": [9.3, 6.73, 10.06], "Si66": [0.99, 6.46, 6.71], "Si67": [0.83, 3.27, 7.41], "Si68": [1.46, 5.56, 0.87], "Si69": [4.6, 0.22, 2.77], "Si70": [0.49, 0.11, 6.39], "Si71": [4.19, 3.35, 3.59], "Si72": [10.58, 5.25, 3.33], "Si73": [7.97, 6.9, 3.22], "Si74": [5.02, 3.87, 6.34], "Si75": [5.09, 8.48, 2.91], "Si76": [1.33, 10.3, 9.33], "Si77": [4.08, 7.1, 0.64], "Si78": [2.56, 2.9, 1.18], "Si79": [10.09, 2.6, 5.0], "Si80": [8.82, 3.58, 9.04], "Si81": [7.42, 0.81, 9.34], "Si82": [8.55, 9.61, 0.88], "Si83": [2.66, 3.58, 9.68], "Si84": [7.76, 4.31, 6.38], "Si85": [2.15, 9.88, 3.95], "Si86": [10.47, 7.86, 10.28], "Si87": [4.6, 8.18, 8.77], "Si88": [8.03, 3.11, 0.84], "Si89": [3.24, 10.12, 6.94], "Si90": [9.8, 8.94, 7.67], "Si91": [5.43, 1.14, 7.81], "Si92": [4.38, 9.95, 0.17], "Si93": [2.38, 5.04, 5.22], "Si94": [8.05, 10.49, 6.83], "Si95": [1.72, 11.09, 1.07], "Si96": [9.41, 2.57, 2.75], "Si97": [3.81, 7.97, 5.78], "Si98": [6.9, 8.67, 9.28], "Si99": [6.31, 2.99, 2.57], "Si100": [2.34, 6.48, 9.31], "Si101": [8.84, 7.02, 5.48], "Si102": [10.1, 10.91, 3.35], "Si103": [6.14, 6.57, 6.96], "Si104": [2.43, 7.05, 3.11], "Si105": [5.16, 1.74, 0.12], "Si106": [7.42, 9.69, 3.92], "Si107": [9.22, 5.72, 0.52], "Si108": [6.75, 7.16, 1.07], "Si109": [9.57, 1.02, 10.62], "S110": [6.39, 2.63, 0.89]}}, "gap_in_hse06_ev": 4.62, "gap_in_r2scan_ev": 3.67, "levels": [{"charges": "+2/+1", "above_valence_edge_in_hse06_ev": 0.43, "below_conduction_edge_in_hse06_ev": 4.19, "above_valence_edge_in_r2scan_ev": -0.16, "notes_on_hse06": ["Here a carrier lies mainly on the film's atoms beyond the defect's first neighbours at charge +2, in a trap that the film has anyway or that the defect made."]}, {"charges": "+1/0", "above_valence_edge_in_hse06_ev": 2.97, "below_conduction_edge_in_hse06_ev": 1.65, "above_valence_edge_in_r2scan_ev": 2.21, "notes_on_hse06": ["Here a carrier lies mainly on the film's atoms beyond the defect's first neighbours at charge 0, in a trap that the film has anyway or that the defect made."]}, {"charges": "0/−1", "above_valence_edge_in_hse06_ev": 3.54, "below_conduction_edge_in_hse06_ev": 1.08, "above_valence_edge_in_r2scan_ev": 2.95, "notes_on_hse06": ["Here a carrier lies mainly on the film's atoms beyond the defect's first neighbours at charge 0 and −1, in a trap that the film has anyway or that the defect made."]}], "states_in_hse06": [{"charge": "+2", "unpaired_electrons": 1, "carriers": "some trapped elsewhere in the film", "lowest_of_the_charges_tried_at_fermi_levels": "below 0.43 eV", "formation_energy_in_r2scan_ev": 1.16, "correction_included_in_hse06_ev": 1.22, "bonds_of_the_added_S": "Si at 2.14, Si at 2.16, Si at 2.20 Å", "atoms_with_most_spin": [{"atom": "N31", "spin": 0.8, "from_the_added_atom_angstrom": 5.4, "bonds": "Si at 1.72, Si at 1.72 Å"}], "other_minima": [{"uncorrected_energy_over_this_in_hse06_ev": 0.28, "unpaired_electrons": 1}], "unpaired_electrons_tried_in_either_method": [1], "starts": {"HSE06": 2, "r²SCAN": 18}, "largest_force_ev_per_angstrom": 0.019, "relaxed_positions_of_atoms_that_moved_over_0.15_angstrom": {"N3": [7.99, 3.34, 2.39], "N6": [5.26, 1.97, 3.27], "N7": [0.43, 0.41, 10.2], "N14": [5.65, 1.16, 9.45], "N15": [9.62, 2.08, 1.09], "N30": [8.75, 4.39, 10.53], "N31": [3.3, 10.92, 3.31], "N40": [3.44, 2.46, 10.62], "N41": [8.47, 2.09, 9.64], "O48": [5.45, 4.4, 3.16], "O60": [1.94, 1.4, 1.6], "Si69": [4.8, 0.31, 2.85], "Si88": [8.26, 3.09, 0.62], "Si95": [1.5, 11.16, 0.78], "Si99": [6.36, 3.18, 2.59], "Si105": [4.9, 1.62, 0.01], "S110": [6.09, 3.35, 0.45]}}, {"charge": "+1", "unpaired_electrons": 0, "lowest_of_the_charges_tried_at_fermi_levels": "above 0.43 eV and below 2.97 eV", "formation_energy_in_r2scan_ev": 1.0, "correction_included_in_hse06_ev": 0.36, "bonds_of_the_added_S": "Si at 2.13, Si at 2.15, Si at 2.22 Å", "unpaired_electrons_tried_in_either_method": [0], "starts": {"HSE06": 1, "r²SCAN": 10}, "largest_force_ev_per_angstrom": 0.015, "relaxed_positions_of_atoms_that_moved_over_0.15_angstrom": {"N3": [7.92, 3.25, 2.4], "N7": [0.36, 0.67, 9.8], "N14": [5.64, 1.16, 9.45], "N15": [9.59, 2.07, 1.09], "N21": [2.53, 10.25, 10.7], "N30": [8.71, 4.41, 10.56], "N40": [3.4, 2.46, 10.62], "N41": [8.39, 2.14, 9.71], "O48": [5.39, 4.33, 3.18], "O51": [4.43, 0.08, 7.08], "O60": [1.67, 1.51, 1.52], "Si78": [2.41, 2.84, 1.15], "Si83": [2.51, 3.56, 9.66], "Si88": [8.23, 3.05, 0.61], "Si95": [1.99, 10.99, 1.43], "Si105": [4.88, 1.63, -0.01], "S110": [6.03, 3.37, 0.47]}}, {"charge": "0", "unpaired_electrons": 1, "carriers": "some trapped elsewhere in the film", "lowest_of_the_charges_tried_at_fermi_levels": "above 2.97 eV and below 3.54 eV", "formation_energy_in_r2scan_ev": 3.21, "bonds_of_the_added_S": "Si at 2.14, Si at 2.16, Si at 2.23 Å", "atoms_with_most_spin": [{"atom": "Si66", "spin": 0.57, "from_the_added_atom_angstrom": 7.7, "bonds": "O at 1.59, N at 1.74, N at 1.85 Å"}, {"atom": "N11", "spin": 0.1, "from_the_added_atom_angstrom": 7.3, "bonds": "Si at 1.73, Si at 1.74, Si at 1.77 Å"}], "other_minima": [{"uncorrected_energy_over_this_in_hse06_ev": 0.91, "unpaired_electrons": 1, "carriers": "on or beside the defect"}, {"uncorrected_energy_over_this_in_hse06_ev": 1.17, "unpaired_electrons": 1, "carriers": "on or beside the defect"}], "unpaired_electrons_tried_in_either_method": [1], "starts": {"HSE06": 3, "r²SCAN": 19}, "largest_force_ev_per_angstrom": 0.023, "relaxed_positions_of_atoms_that_moved_over_0.15_angstrom": {"N3": [7.91, 3.23, 2.42], "N7": [0.35, 0.67, 9.81], "N9": [3.66, 3.85, 5.21], "N11": [9.88, 7.52, 6.77], "N14": [5.65, 1.13, 9.47], "N15": [9.61, 2.09, 1.11], "N20": [7.13, 0.75, 7.67], "N21": [2.51, 10.24, 10.71], "N28": [8.01, 9.25, 8.08], "N30": [8.73, 4.41, 10.58], "N40": [3.41, 2.47, 10.62], "N41": [8.39, 2.15, 9.74], "O46": [5.51, 7.51, 5.8], "O48": [5.39, 4.32, 3.22], "O57": [3.14, 6.44, 5.83], "O63": [10.22, 3.77, 8.3], "Si66": [0.73, 6.5, 6.63], "Si83": [2.5, 3.55, 9.65], "Si88": [8.23, 3.06, 0.63], "Si95": [1.99, 10.99, 1.44], "Si105": [4.88, 1.64, 0.01], "S110": [6.03, 3.37, 0.48]}}, {"charge": "−1", "unpaired_electrons": 0, "carriers": "some trapped elsewhere in the film", "lowest_of_the_charges_tried_at_fermi_levels": "above 3.54 eV", "formation_energy_in_r2scan_ev": 6.16, "correction_included_in_hse06_ev": 0.51, "bonds_of_the_added_S": "Si at 2.14, Si at 2.16, Si at 2.23 Å", "trapped_pairs": [{"what": "a pair of electrons", "mainly_on": [{"atom": "Si66", "share": 0.48, "from_the_added_atom_angstrom": 8.1, "bonds": "O at 1.62, N at 1.75 Å"}, {"atom": "N11", "share": 0.12, "from_the_added_atom_angstrom": 7.3, "bonds": "Si at 1.72, Si at 1.72, Si at 1.75 Å"}]}], "other_minima": [{"uncorrected_energy_over_this_in_hse06_ev": 0.73, "unpaired_electrons": 0, "carriers": "on or beside the defect"}, {"uncorrected_energy_over_this_in_hse06_ev": 0.83, "unpaired_electrons": 2}], "unpaired_electrons_tried_in_either_method": [0, 2], "starts": {"HSE06": 3, "r²SCAN": 35}, "largest_force_ev_per_angstrom": 0.044, "relaxed_positions_of_atoms_that_moved_over_0.15_angstrom": {"N1": [1.16, 4.45, 6.29], "N3": [7.92, 3.23, 2.41], "N7": [0.35, 0.67, 9.82], "N11": [9.79, 7.69, 6.79], "N14": [5.64, 1.11, 9.47], "N15": [9.62, 2.08, 1.11], "N17": [10.63, 5.72, 1.7], "N20": [7.1, 0.83, 7.64], "N21": [2.49, 10.23, 10.72], "N28": [7.92, 9.36, 8.12], "N30": [8.77, 4.4, 10.58], "N40": [3.43, 2.49, 10.63], "N41": [8.39, 2.15, 9.73], "O46": [5.52, 7.52, 5.81], "O48": [5.43, 4.32, 3.19], "O50": [2.85, 4.98, 9.02], "O56": [1.5, 6.94, 7.85], "O57": [3.22, 6.37, 5.85], "O63": [10.28, 3.69, 8.31], "Si66": [0.83, 7.2, 6.39], "Si83": [2.48, 3.53, 9.64], "Si88": [8.25, 3.05, 0.62], "Si90": [9.62, 9.06, 7.81], "Si94": [8.0, 10.65, 6.86], "Si95": [1.98, 11.0, 1.45], "Si97": [3.91, 7.85, 5.79], "Si100": [2.21, 6.47, 9.17], "Si105": [4.88, 1.63, 0.0], "S110": [6.05, 3.36, 0.46]}}], "notes_on_the_results": {"warnings": ["In Si₃N₄, in both HSE06 and r²SCAN, a longer search lowered a few sites of defects in place of N by 2 eV or more, as the network rebonded about them, so these formation energies are the least settled."]}}